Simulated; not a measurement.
{"formula": "CaAu11Ga", "space_group": "C2/m", "property": "Bader charges", "method": {"name": "r²SCAN, with Bader's analysis of the density", "program": "our DFT code", "known_error": "In our tests on over 100 crystals, our DFT code's and VASP's mean charges of an element differed by 0.01 e in the median, and by about 0.3 e at most, in perchlorates, where our DFT code's match a calculation with all the electrons."}, "notes": ["Sites are numbered by element in the order of the structure's list, and are given only where an element's atoms differ by 0.05 e or more.", "A Bader charge is not an oxidation state: in a salt it's usually smaller, and in an alloy it also counts how the atoms share the space.", "Our own script averages the atoms' charges, and gives any maximum of the density on a bond between two like atoms of a non-metal or metalloid to those atoms.", "Electrons between the atoms, as in an electride, count as an atom's unless the density has a maximum there.", "The values leave out spin–orbit coupling."], "values": {"mean_charges_e": {"Ca": 1.54, "Au": -0.21, "Ga": 0.78}, "charges_of_unlike_sites_e": {"Au1": -0.29, "Au2": -0.13, "Au3": -0.29, "Au4": -0.16}, "mean_basin_volumes_Å3": {"Ca": 14.3, "Au": 19.9, "Ga": 12.2}}, "structure": {"cell": {"a": 5.471, "b": 13.44, "c": 6.996, "beta": 107.62}, "sites": [["Ca", "2a", 0, 0, 0], ["Au", "2c", 0, 0, 0.5], ["Au", "4e", 0.25, 0.25, 0], ["Au", "8j", 0.0739, 0.3953, 0.2187], ["Au", "8j", 0.1404, 0.1758, 0.3496], ["Ga", "2d", 0, 0.5, 0.5]], "relaxed_in": "r²SCAN", "starting_structure": "a calculated one from the Alexandria database"}, "ground_state": {"method": "r²SCAN", "program": "our DFT code", "energy_above_hull_meV_per_atom": 19, "magnetic_order": "none"}, "run_times": {"this_property": ["Our DFT code, r²SCAN single point with Bader charges (13 atoms, 420 k-points): 27 s on 16 vCPUs (AMD EPYC)."]}}